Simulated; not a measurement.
{"formula": "Sr2MgSb2", "space_group": "Cmc2_1", "property": "point defect", "of": {"defect": "interstitial Mg"}, "method": {"name": "HSE06 supercell at one k-point, with the atoms held where r²SCAN+rVV10 left them after a search in PBEsol, and corrected for its size", "program": "VASP 6.6.1, with our DFT code for the band gap and the permittivities, and pydefect 0.10.1 for the correction"}, "notes": ["Charges from +2 to 0 were calculated, in a supercell of 50 atoms whose images lie 12.2 Å apart. There, at one mean-value k-point, away from Γ, VASP relaxed six defect structures with PBEsol, and then, with r²SCAN+rVV10, the best at each charge that the defect held. A relaxation stops, often at its first step in the second functional, once it is predicted to gain under 4 meV more in the first or 8 meV in the second, and that gain is counted. One that runs out of steps may have up to 50 meV left. The size correction (after Kumagai and Oba) uses a static permittivity of 13.9 to 14.4 by axis.", "Only its likeliest places were calculated, so a lower one may have been missed. Only the nearest neighbours are listed, so longer bonds may be left out.", "A shallow level's depth isn't the hybrid's own, since the model takes its mass and permittivity from the study in r²SCAN.", "The remaining notes are on the crystal's structure and ground state.", "Without spin–orbit coupling, a narrow gap in r²SCAN+rVV10 of a compound of Sb, Te, Hg or Tl can be too wide as well as too narrow.", "With spin–orbit coupling a gap in r²SCAN+rVV10 is usually too narrow, so it needn't be nearer the real one than the gap without."], "caution": "Some of these results are doubtful; see the notes after them.", "values": {"host_band_gap_eV": 1.36, "stable_charges": [2, 1, 0], "further_charges_may_be_stable": true, "transition_levels": [{"charges": "+2/+1", "above_valence_band_eV": 1.28, "below_conduction_band_eV": 0.08, "kind": "shallow donor"}, {"charges": "+1/0", "above_valence_band_eV": 1.34, "below_conduction_band_eV": 0.02, "kind": "shallow donor"}]}, "structure": {"cell": {"a": 4.766, "b": 17.834, "c": 7.938}, "sites": [["Sr", "4a", 0, 0.0293, 0], ["Sr", "4a", 0, 0.2027, 0.3264], ["Mg", "4a", 0, 0.4051, 0.1545], ["Sb", "4a", 0, 0.1713, 0.7423], ["Sb", "4a", 0, 0.4364, 0.7891]], "relaxed_in": "r²SCAN+rVV10", "starting_structure": "a calculated one, made by putting other elements into a structure from the Materials Project or the Crystallography Open Database and relaxing it with the learned potential PET-OMat"}, "ground_state": {"method": "r²SCAN+rVV10", "program": "our DFT code", "energy_above_hull_meV_per_atom": 0, "magnetic_order": "none"}, "notes_on_the_results": {"notes": ["VASP then ran HSE06 on three of the defect's structures and on the perfect cell, with the atoms held. Those are the states that were stable in r²SCAN or might become so, and the hybrid hasn't tested any other charge. The valence-band top is the perfect cell's highest level, moved by r²SCAN's step from its k-point to the true top, and the gap of 1.4 eV is HSE06's by our DFT code. These values leave out spin–orbit coupling, which narrows the ground state's gap by 0.16 eV.", "As the Fermi level rises through the gap, the defect's charge goes from +2 to +1, then 0. (+2/+1) is shallow: no deeper state of its electron was found, and a hydrogen-like model with a calculated band mass of 0.31 free-electron masses binds it by roughly 0.084 eV. (+1/0) is shallow: no deeper state of its electron was found, and a hydrogen-like model with a calculated band mass of 0.31 free-electron masses binds it by roughly 0.021 eV. No negative state was found to be stable in the gap.", "Counting from the valence-band top, the study from r²SCAN+rVV10's energies, in the same gap, has (+2/+1) shallow, about 0.084 eV from the conduction-band bottom by a hydrogen-like model; (+1/0) shallow, about 0.021 eV from the conduction-band bottom by a hydrogen-like model.", "At a charge of +2, it has 4 Sb at 2.88 to 3.03 Å, 1 Mg at 3.32 Å and 1 Sr at 3.33 Å, and one Sr atom has moved 0.9 Å away from it.", "No run was made at a negative charge, since the search stops where PBEsol shows no level of the defect's own for more electrons, so such a state isn't ruled out."], "on_the_method": {"known_error": "This sort of defect wasn't checked systematically, but donors' levels deeper than 0.1 eV were 0.3 eV from measured ones on average, and anion vacancies' 0.5 eV."}}, "run_times": {"this_property": ["Our DFT code, r²SCAN single point, 2 runs (10 atoms): 13 s (36 k-points) and 25 s (144 k-points) on 4 vCPUs (AMD EPYC).", "Our DFT code, r²SCAN single point with band energies, 3 runs (10 atoms, 36 k-points): from 17 s (bands at 11 k-points) to 43 s (bands at 62 k-points) on 4 vCPUs (AMD EPYC), summing to 80 s.", "Our DFT code, HSE06 single point with band energies (10 atoms, 48 k-points, bands at 2 k-points): 97 s on 16 vCPUs (Intel Xeon).", "Our DFT code, r²SCAN single point with band energies (10 atoms, 72 k-points, bands at 4 k-points): 14 s on 4 vCPUs (Intel Xeon).", "Our DFT code, r²SCAN DFPT Γ-point phonons, permittivity and Born charges with their ground state (10 atoms, 80 k-points, 270-point k-mesh for the density and further k-points of its own for the field's response): 3.3 min on 16 vCPUs (Intel Xeon).", "pydefect, finite-size charge corrections, 8 runs: 2 to 5 s each on 4 vCPUs (Intel Xeon), summing to 24 s.", "Its runs, timed or not, include those on the perfect crystal, and the semilocal search for the defect's structures."]}}